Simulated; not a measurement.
{"formula": "BiSI", "space_group": "Pnma", "property": "relaxed structure and ground state", "method": {"name": "HSEsol", "program": "dft", "in_general": "The crystal is relaxed with density functional theory in a plane-wave PAW code, using HSEsol, a hybrid of PBEsol with a quarter of exact exchange at short range, with spin. DFT starts from a learned potential's guess (PET-MAD or PET-OMat) where that lies near the starting structure, and from the starting structure too where the guess goes far. A few collinear magnetic orders are tried wherever a moment survives, and the relaxation keeps the starting symmetry unless such an order lowers it. All this is at 0 K, for perfectly ordered crystals, without zero-point energy, spin–orbit coupling, a Hubbard U or long-range dispersion forces. Here r²SCAN relaxes each crystal first and searches its magnetic orders. HSEsol then relaxes it again on a coarser k-mesh, and its energy is corrected to the usual mesh by the change that r²SCAN shows between the two. In HSE06, where we tested it, that leaves an error of about 2 meV per atom in an insulator, and up to 20 in a metal. Where both functionals give a crystal no moments and a gap of over 0.15 eV, and r²SCAN shows that the coarser mesh displaces its structure, that is corrected in the same way.", "caveats": ["Spin–orbit coupling, which is left out, may narrow this gap. In our tests on 266 insulators with bismuth, pooled over methods from PBE and r²SCAN to hybrids and G₀W₀, it took 0.45 eV off the gap in the median, and up to 1.7.", "HSEsol keeps HSE06's screening length, which HSE06's authors chose partly by its agreement with 13 solids' measured band gaps, and this crystal may have been among them."]}, "values": {"volume_Å3_per_atom": 30.33, "density_g_per_cm3": 6.72, "formation_energy_eV_per_atom": -0.45, "band_gap_eV": 2.45, "least_direct_gap_eV": 2.47, "magnetic_order": "none"}, "structure": {"cell": {"a": 8.499, "b": 4.124, "c": 10.382}, "sites": [["Bi", "4c", 0.1272, 0.25, 0.1238], ["S", "4c", 0.34, 0.25, 0.4548], ["I", "4c", 0.516, 0.25, 0.8255]], "relaxed_in": "HSEsol", "starting_structure": "a measured one from the Crystallography Open Database", "before_relaxation": {"space_group": "Pnma", "cell": {"a": 8.46, "b": 4.14, "c": 10.15}, "sites": [["Bi", "4c", 0.13, 0.25, 0.127], ["S", "4c", 0.325, 0.25, 0.46], ["I", "4c", 0.48, 0.25, 0.82]]}}, "measured": ["Measured at an unlisted temperature: a = 8.460 Å, b = 4.140 Å and c = 10.150 Å (Dönges, Zeitschrift für anorganische und allgemeine Chemie 263, 112, 1950; COD 1535800). The relaxed volume is 2.4% larger. In the measured cell, the relaxed fractional coordinates put every atom within 0.31 Å of its measured place."], "notes_on_the_results": {"notes": ["Relaxed BiSI: space group Pnma, 12 atoms in the primitive cell, 30.33 Å³ per atom, 6.72 g/cm³", "Neighbours: Bi has 3 S (1 at 2.57 and 2 at 2.72 Å) and 4 I (2 at 3.18 and 2 at 3.71 Å). S has 3 Bi (1 at 2.57 and 2 at 2.72 Å). I has 4 Bi (2 at 3.18 and 2 at 3.71 Å, the nearest two 81° apart). The shortest Bi–Bi distance is 3.94 Å.", "The strongest bonds, judged by their lengths, form chains, and the shortest contact between those is S–I at 3.58 Å.", "DFT ends in this structure both from the starting structure and from a learned potential's guess.", "Formation energy: −0.450 eV per atom, from rhombohedral Bi (space group R-3m), orthorhombic S₈ (space group Fddd) and solid I₂ (space group Cmce).", "Magnetism: no moments.", "r²SCAN had relaxed the crystal to 32.75 Å³ per atom.", "Band gap (HSEsol): 2.45 eV, indirect, from a point near k = (0, 0, 0.38) to a point near k = (0.22, 0, 0.39). At their nearest, the two edges' k-points lie 0.16 Å⁻¹ apart. The least direct gap is 2.47 eV, at a point near k = (0.19, 0, 0.36). Spin–orbit coupling, which is left out, may narrow this gap. In our tests on 266 insulators with bismuth, pooled over methods from PBE and r²SCAN to hybrids and G₀W₀, it took 0.45 eV off the gap in the median, and up to 1.7. On this structure r²SCAN's gap is 2.16 eV, and its least direct gap is 2.17 eV. Here k is in the reciprocal axes of the conventional cell."]}, "run_times": {"this_calculation": ["r²SCAN single point, 4 runs (12 atoms): from 8 s (20 k-points) to 20 s (36 k-points, spin-polarised) on 4 vCPUs (Intel Xeon), summing to 62 s.", "r²SCAN relaxation, 3 runs (12 atoms): from 15 s (16 k-points, 6 steps) to 53 s (36 k-points, 9 steps) on 4 vCPUs (Intel Xeon), summing to 87 s.", "r²SCAN relaxation (12 atoms, 108 k-points, 2 steps): 17 s on 16 vCPUs (Intel Xeon).", "HSEsol relaxation (12 atoms, 20 k-points, 9 steps): 8.3 min on 16 vCPUs (AMD EPYC).", "r²SCAN single point with band energies, 2 runs (12 atoms, 36 k-points): 6 s (bands at 47 k-points) and 8 s (bands at 68 k-points) on 16 vCPUs (AMD EPYC).", "r²SCAN single point with band energies, 2 runs (12 atoms, 36 k-points): 14 s (bands at 35 k-points) and 19 s (bands at 40 k-points) on 4 vCPUs (Intel Xeon).", "HSEsol single point with band energies (12 atoms, 32 k-points, bands at 6 k-points): 84 s on 16 vCPUs (AMD EPYC).", "Together these used 2.9 vCPU-hours."]}}